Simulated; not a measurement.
{"formula": "Sc4Ir2Al", "space_group": "R-3m", "property": "Mössbauer parameters", "of": {"nucleus": "193Ir"}, "method": {"name": "r²SCAN", "program": "dft", "known_error": "These runs use's own PAW data, which differ from the ground state's."}, "notes": ["Spin–orbit coupling is left out, which can move the gradients at and beside Ir. In our tests it moved some heavy elements' by next to nothing, and Bi's in Bi₂Se₃ by over half."], "values": {"sites": {"Ir": {"isomer_shift_mm_per_s": 2.18, "quadrupole_splitting_mm_per_s": 0.96, "Vzz_1e21_V_per_m2": 6.25, "asymmetry": 0, "Vzz_axis": "along c (towards a neighbouring Sc)"}}}, "structure": {"cell": {"a": 4.611, "c": 21.923}, "sites": [["Sc", "6c", 0, 0, 0.1313], ["Sc", "6c", 0, 0, 0.384], ["Ir", "6c", 0, 0, 0.2547], ["Al", "3a", 0, 0, 0]], "relaxed_in": "r²SCAN", "starting_structure": "a calculated one from the Alexandria database"}, "ground_state": {"method": "r²SCAN", "program": "dft", "energy_above_hull_meV_per_atom": 48, "magnetic_order": "none"}, "notes_on_the_results": {"notes": ["The parameters are for atoms at rest. Velocities are for the γ ray of 73 keV. The splitting has the sign of eQVzz, for the ground level's tabulated quadrupole moment Q of +751 mb (Stone, IAEA, INDC(NDS)-0833, 2021).", "By Löwdin's projections in the DFT code, Ir's d orbitals hold 8.13 electrons, and dxy + dx²−y² − (dxz + dyz)/2 − dz² is +0.01, with z along the axis of Vzz. These counts move charge from anions to cations, so they compare only between sites with like neighbours, and to about 0.03 electron. A positive imbalance makes Vzz more positive, but uneven p orbitals, which aren't counted, often outweigh it.", "The isomer shift is against Ir metal, from the density at the nucleus by a straight line that is fitted to the measured shifts of 7 sites. So few sites make the known error itself unsure, and five of them are complex ions, which we calculated in salts of our own choice."]}, "run_times": {"this_property": ["r²SCAN single point with electric field gradients (7 atoms, 2,916 k-points): 88 s on 4 vCPUs (Intel Xeon).", "r²SCAN single point with electric field gradients on a coarser k-mesh as a check (7 atoms, 1,372 k-points): 34 s on 4 vCPUs (Intel Xeon).", "r²SCAN single point (7 atoms, 864 k-points): 18 s on 4 vCPUs (AMD EPYC).", "Together these used 9.3 vCPU-minutes."]}}